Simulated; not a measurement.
{"formula": "NiTi2O2(PO4)2", "space_group": "P2_1/c", "property": "dielectric response", "method": {"name": "r²SCAN+U (U = 2.4 eV on Ni and 1.4 eV on Ti) finite displacements for the vibrations and the Born charges, by forces and Berry phases, and HSE06 perturbation theory for the electronic permittivity, at 0 K, in its magnetic order", "program": "dft", "known_error": "In our tests of this method on magnetic insulators in which HSE06 gave a value, most of them with a U, the electronic permittivity was typically 5% from the measured one (12 crystals, whose mean errors reached 10%), and the static one typically 7% (15, many measured at room temperature, whose mean errors reached 21%)."}, "notes": ["The indices and the reflectance, at normal incidence, hold well below the gap and above the vibrations, and the polarisability is by Clausius and Mossotti's relation. A single permittivity is a mean over directions, and the single index and the reflectance follow from the mean electronic permittivity. The principal indices are listed lowest first, and the birefringence is their spread.", "Tensors have x along a and y in the plane of a and b, and a Born tensor is that of the atom at its site's listed position, with a row for each direction of the field. An element's sites are numbered in the structure's order.", "The listed frequencies are harmonic, at Γ and transverse, with each degenerate set given once. Stability away from Γ wasn't calculated.", "The remaining notes are on the crystal's structure and ground state.", "In our tests on oxides of divalent Mn or Ni, the gap in r²SCAN with a U was mostly too narrow, by up to 1.8 eV.", "r²SCAN+U can choose the wrong magnetic order, or give one to a crystal that really has none."], "caution": "Some of these results are doubtful; see the notes after them.", "structure": {"cell": {"a": 7.354, "b": 7.355, "c": 7.299, "beta": 119.21}, "sites": [["Ni", "2a", 0, 0, 0], ["Ti", "4e", 0.2641, 0.2229, 0.79], ["P", "4e", 0.246, 0.6252, 0.9947], ["O", "4e", 0.0589, 0.7456, 0.408], ["O", "4e", 0.2196, 0.0014, 0.3147], ["O", "4e", 0.2285, 0.1605, 0.0015], ["O", "4e", 0.2565, 0.511, 0.1751], ["O", "4e", 0.4433, 0.739, 0.0737]], "relaxed_in": "r²SCAN+U (U = 2.4 eV on Ni and 1.4 eV on Ti)", "starting_structure": "a calculated one from the Materials Project"}, "values": {"static_permittivity": 11.1, "electronic_permittivity": 3.66, "ionic_permittivity": 7.47, "refractive_index": 1.91, "principal_refractive_indices": [1.857, 1.86, 2.015], "birefringence": 0.158, "reflectance_below_the_gap": 0.098, "electronic_polarisability_Å3_per_formula_unit": 19.3, "static_permittivity_tensor": [[12.8, 0, -2.4], [0, 8.99, 0], [-2.4, 0, 11.6]], "electronic_permittivity_tensor": [[3.78, 0, -0.3], [0, 3.45, 0], [-0.3, 0, 3.74]], "born_charges_e": [{"site": "Ni", "mean": 2.23, "tensor": [[2.11, 0.27, 0.02], [0.18, 2.45, 0.32], [-0.22, -0.15, 2.13]]}, {"site": "Ti", "mean": 5.21, "tensor": [[5.6, 0.09, -0.93], [0.64, 4.42, 0.58], [-0.77, 0.29, 5.62]]}, {"site": "P", "mean": 4.6, "tensor": [[4.83, 0.45, 0.33], [0.32, 4.63, -0.34], [0.21, 0.12, 4.34]]}, {"site": "O1", "mean": -2.09, "tensor": [[-2.58, -0.7, -0.8], [-0.8, -2.07, -0.28], [-0.7, -0.17, -1.61]]}, {"site": "O2", "mean": -2.03, "tensor": [[-1.27, -0.39, 0.13], [-0.41, -2.48, 0.63], [0.22, 0.92, -2.35]]}, {"site": "O3", "mean": -2.38, "tensor": [[-2.57, -0.43, 1.88], [-0.45, -1.25, 0.12], [1.7, 0.14, -3.31]]}, {"site": "O4", "mean": -2.16, "tensor": [[-1.42, -0.86, 0.6], [-0.63, -2.83, 1.36], [0.5, 1.34, -2.23]]}, {"site": "O5", "mean": -2.27, "tensor": [[-3.64, -1.07, -1.22], [-1.24, -1.64, -0.52], [-1.06, -0.41, -1.52]]}], "infrared_active_frequencies_cm-1": [122, 142, 149, 166, 182, 195, 206, 225, 227, 232, 232, 249, 266, 285, 298, 308, 320, 327, 337, 340, 362, 372, 373, 389, 392, 408, 439, 469, 491, 543, 571, 603, 620, 629, 633, 660, 815, 992, 998, 1006, 1031, 1046, 1049, 1131, 1146], "permittivity_that_each_adds": [0.0, 0.06, 0.0, 0.0, 0.05, 0.48, 0.0, 0.87, 0.0, 0.06, 0.01, 0.19, 0.05, 0.01, 0.18, 0.0, 0.16, 0.22, 0.65, 0.06, 1.25, 0.07, 0.04, 0.43, 0.07, 0.35, 0.09, 0.04, 0.14, 0.04, 0.06, 0.04, 0.01, 0.02, 0.01, 0.83, 0.02, 0.2, 0.03, 0.28, 0.24, 0.02, 0.08, 0.0, 0.04], "other_optical_frequencies_cm-1": [110, 131, 151, 153, 156, 179, 187, 210, 210, 234, 245, 273, 278, 298, 317, 331, 344, 346, 361, 381, 390, 400, 401, 425, 451, 483, 575, 579, 615, 623, 628, 637, 671, 819, 987, 996, 1008, 1042, 1051, 1073, 1073, 1127], "highest_polar_longitudinal_frequency_cm-1": 1232}, "ground_state": {"method": "r²SCAN+U", "program": "dft", "energy_above_hull_meV_per_atom": 0, "magnetic_order": "ferromagnetic", "kind_of_order_is_decided_in_this_method": false}, "notes_on_the_results": {"notes": ["Perturbation theory here doesn't take r²SCAN with spin, so the electronic permittivity is HSE06's, on the same structure. The field's k-mesh was a little too coarse. So HSE06's response is corrected by half of the change that PBEsol+U shows from that mesh to a converged one, since HSE06's electronic permittivity changed by about that share in our tests. Uncorrected, the mean electronic permittivity is 3.62.", "Of the 7.47 that the ions add to the mean permittivity, 1.25 comes from the vibration at 362 cm⁻¹ (kinetic energy 67% O and 30% Ti), 0.87 from that at 225 cm⁻¹ (44% O, 28% Ni and 20% Ti) and 0.83 from that at 660 cm⁻¹ (85% O and 12% Ti). The lowest vibration that adds 0.1 or more is at 195 cm⁻¹ (67% Ni, 20% O and 11% Ti), and adds 0.48. The polar vibrations' mean frequency, weighted by what each adds and taken over inverse squares, is 328 cm⁻¹.", "The lowest optical vibration's kinetic energy is 91% O, and the highest one's 66% O and 33% P.", "The structure's symmetry forbids piezoelectricity.", "For comparison, the crystal was relaxed again and calculated wholly in PBEsol, with a U of 6.2 eV on Ni. Its volume there is 0.2% larger. That gives a mean electronic permittivity of 4.20 and a static one of 12.0, with the lowest vibration at 110 cm⁻¹. That relaxation, and any run in PBEsol with phonons or Berry phases, count in this record's times, but not in its values.", "The remaining notes are on the crystal's structure and ground state.", "The magnetic order is undecided, since the lowest states are too close to rank with confidence."]}, "run_times": {"this_property": ["r²SCAN+U finite-difference Γ-point phonons with their ground state (30 atoms, 36 k-points, spin-polarised): 28 min on 16 vCPUs (AMD EPYC).", "r²SCAN+U single point with Berry-phase polarisation, 46 runs (30 atoms, 36 k-points, spin-polarised): 68 s to 2.9 min each on 16 vCPUs (AMD EPYC), summing to 93 min.", "HSE06 single point (30 atoms, 8 k-points, spin-polarised): 40 s on 16 vCPUs (AMD EPYC).", "HSE06 DFPT permittivity and Born charges with their ground state (30 atoms, 8 k-points, spin-polarised): 31 min on 16 vCPUs (AMD EPYC).", "PBEsol+U single point (30 atoms, 36 k-points, spin-polarised): 40 s on 4 vCPUs (AMD EPYC).", "PBEsol+U single point, 2 runs (30 atoms, 5×5×5 k-mesh, spin-polarised): 22 to 24 s each on 16 vCPUs (AMD EPYC).", "PBEsol+U single point with band energies, 6 runs (30 atoms, 5×5×5 k-mesh, spin-polarised): from 23 s (bands at 8 k-points) to 46 s (bands at 76 k-points) on 16 vCPUs (AMD EPYC), summing to 3.2 min.", "PBEsol+U DFPT permittivity and Born charges with their ground state, 2 runs (30 atoms, spin-polarised): 88 s (8 k-points) and 4.9 min (36 k-points, 4×4×4 k-mesh for the field's response in a reduced basis) on 16 vCPUs (AMD EPYC).", "PBEsol+U relaxation (30 atoms, 36 k-points, spin-polarised, 7 steps): 19 s on 16 vCPUs (AMD EPYC).", "PBEsol+U DFPT Γ-point phonons, permittivity and Born charges with their ground state (30 atoms, 36 k-points, 4×4×4 k-mesh for the field's response in a reduced basis, spin-polarised): 29 min on 16 vCPUs (AMD EPYC).", "Together these used 51 vCPU-hours."]}}